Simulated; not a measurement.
{"formula": "Nb2Fe3Ir", "space_group": "R-3m", "property": "electric field gradients and quadrupole couplings", "method": {"name": "r²SCAN", "program": "dft", "known_error": "These runs use the DFT code's usual PAW data, as the ground state did."}, "notes": ["The gradients are for atoms at rest. Vzz is the tensor's principal value of largest size. A coupling is the size of eQVzz/h, for the isotope's tabulated quadrupole moment Q (Stone, IAEA, INDC(NDS)-0833, 2021).", "Spin–orbit coupling is left out, which can move the gradients at and beside Ir. In our tests it moved some heavy elements' by next to nothing, and Bi's in Bi₂Se₃ by over half.", "The gradients are those of the magnetic state, whose order, uneven filling of the orbitals or slight distortion can give a site a gradient or an asymmetry that the structure's symmetry forbids. Where it makes a site's atoms differ, the largest is given. An NQR line leaves out the hyperfine field of that order, which would split it.", "The remaining notes are on the crystal's structure and ground state.", "r²SCAN puts the magnetic metals Cr, Fe and Co too low in energy beside many of their compounds, so one that has been made can seem unstable, most of all where that element is among its competing phases.", "r²SCAN can give a metal moments that are too large, or that the real one lacks, and can choose the wrong order."], "caution": "Some of these results are doubtful; see the notes after them.", "structure": {"cell": {"a": 4.88, "c": 12.518}, "sites": [["Nb", "6c", 0, 0, 0.3734], ["Fe", "9d", 0.5, 0, 0.5], ["Ir", "3a", 0, 0, 0]], "relaxed_in": "r²SCAN", "starting_structure": "a calculated one from the Alexandria database"}, "values": {"sites": {"Nb": {"Vzz_1e21_V_per_m2": 2.73, "asymmetry": 0.0, "isotope": "93Nb", "quadrupole_coupling_size_MHz": 21.1, "highest_NQR_line_MHz": 3.52}, "Fe": {"Vzz_1e21_V_per_m2": -4.95, "asymmetry": 0.33}, "Ir": {"Vzz_1e21_V_per_m2": -6.12, "asymmetry": 0.0, "Vzz_axis": "along c", "isotope": "191Ir", "quadrupole_coupling_size_MHz": 121, "highest_NQR_line_MHz": 60.4}}}, "ground_state": {"method": "r²SCAN", "program": "dft", "energy_above_hull_meV_per_atom": 55, "magnetic_order": "antiferromagnetic"}, "notes_on_the_results": {"notes": ["By Löwdin's projections in the DFT code, Ir's d orbitals hold 7.92 electrons, and dxy + dx²−y² − (dxz + dyz)/2 − dz² is +0.01, with z along the axis of Vzz. These counts move charge from anions to cations, so they compare only between sites with like neighbours, and to about 0.03 electron. A positive imbalance makes Vzz more positive, but uneven p orbitals, which aren't counted, often outweigh it.", "The gradient at Ir is less sure than the known error says.", "At Nb and Fe, a coarser mesh of k-points may change the gradient by up to a quarter, or by 0.04 × 10²¹ V/m² where it is small."]}, "run_times": {"this_property": ["r²SCAN single point with electric field gradients (12 atoms, 1,323 k-points, spin-polarised): 38 s on 16 vCPUs (AMD EPYC).", "r²SCAN single point with electric field gradients on a coarser k-mesh as a check (12 atoms, 500 k-points, spin-polarised): 1.7 min on 4 vCPUs (Intel Xeon).", "r²SCAN single point (12 atoms, 500 k-points, spin-polarised): 22 s on 16 vCPUs (AMD EPYC).", "Together these used 23 vCPU-minutes."]}}